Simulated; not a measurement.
{"material": "amorphous Sn₅₀Ga₄₀Mg₁₀ oxide", "family": "amorphous oxide semiconductors", "design": {"base": "Sn", "second": "Mg", "second_percent": 10, "third": "Ga", "third_percent": 40, "fourth": null, "fourth_percent": 0}, "nominal_atomic_percent": {"Ga": 14.81, "Mg": 3.7, "O": 62.96, "Sn": 18.52}, "method": "The learned potential PET-MAD-S 1.6 cooled 6 melts of about 99 atoms (starting temperature 3400 to 3800 K) at 75 to 85 K/ps, with its pressure corrected to DFT's, to 45% of their starting temperature, and then to 300 K in a few ps. r²SCAN+rVV10 then relaxed each glass's atoms and volume at 0 K. Springs kept the hot anions from pairing. So fast a quench leaves more disorder than a real glass has, and the composition may really crystallise or unmix. VASP then calculated the cells in r²SCAN+rVV10 at one k-point, without spin. A cell counts as relaxed if no force is over 0.15 eV/Å. A learned potential proposes how the ions follow a strain or a field, and directions in which it slides are pinned. That can leave one cell's modulus a fifth too high. The moduli are Voigt's averages, an upper bound. Neighbours are counted within 1.32 times the cation's usual distance to its three nearest anions, and their means are over the cations. The mean bond length averages each kind of bond's median. The formation energy is from the elements' crystals and molecules, whose runs had their own cutoff and k-meshes, with no correction. The electrons' responses are plain r²SCAN's. ε∞ is from our DFT code, by perturbation theory on a 3×3×3 mesh, with the cells as VASP had relaxed them. The ions' part of κ is VASP's, with Born charges from a finite field at one k-point. The spectrum is VASP's, of independent electrons on a 3×3×3 mesh, with the empty bands raised by HSE06's shift. Tauc's line is fitted where α is 30,000 to 200,000 per cm, and no gap is given where it ends well below the cells' lowest transitions. The index is at 633 nm, from our DFT code's ε∞, with that spectrum's dispersion.", "check_against_measurements": {"summary": "Against measurements on dense films and bulk glasses of oxides and oxynitrides, this method's mean error, and its root-mean-square error in a change, were: density 1% low and 5% (45 cases); Young's modulus 18% low and 21% (29 cases); index 1% high and 3% (34 cases); dielectric constant κ 3% low and 37% (76 cases); Tauc gap 13% low and 23% (31 cases, and 1 with no value). Over amorphous materials of all sorts, they were 1% high and 2% for 50 bond lengths, and 1% high and 13% for 53 coordination numbers. No formation energy or thermal conductivity was compared. Those cases had ε∞ from VASP's finite field at one k-point, so the index and κ with our DFT code's ε∞ haven't been compared with measurements.", "properties": {"density": {"bar": "met", "least_change_taken_as_resolved": "12%"}, "Young's modulus": {"bar": "missed, with an error in a change of 21% (23% among films), against a bar of 11% and 64% for predicting no change", "least_change_taken_as_resolved": "26%"}, "refractive index": {"bar": "missed, with an error in a change of 4.1% among films, against a bar of 3.5% and 19% for predicting no change", "least_change_taken_as_resolved": "7%"}, "dielectric constant κ": {"bar": "missed, with an error in a change of 37% (45% among films), against a bar of 15% and 90% for predicting no change", "least_change_taken_as_resolved": "57%"}, "mean bond length": {"bar": "missed, with an error in a change of 2.7% among films, against a bar of 2% and 22% for predicting no change", "least_change_taken_as_resolved": "4%"}, "mean coordination number": {"bar": "missed, with an error in a change of 13% (15% among films), against a bar of 10% and 69% for predicting no change", "least_change_taken_as_resolved": "17%"}}}, "density_g_per_cm3": {"mean": 5.934, "standard_error": 0.034, "cells": 6}, "youngs_modulus_gpa": {"mean": 131.801, "standard_error": 3.199, "cells": 6}, "refractive_index": {"mean": 2.027, "standard_error": 0.002, "cells": 4}, "static_dielectric_constant": {"mean": 13.548, "standard_error": 0.058, "cells": 4}, "mean_coordination": {"mean": 5.377, "standard_error": 0.038, "cells": 6}, "mean_bond_length_angstrom": {"mean": 2.007, "standard_error": 0.002, "cells": 6}, "formation_energy_ev_per_atom": {"mean": -1.943, "standard_error": 0.007, "cells": 6}, "reuss_lower_bound_on_youngs_modulus_gpa": 124.616, "neighbours": {"Ga": {"O": {"number": 4.773, "median_distance_angstrom": 1.907}}, "Mg": {"O": {"number": 5.227, "median_distance_angstrom": 2.049}}, "O": {"Ga": {"number": 1.123, "median_distance_angstrom": 1.907}, "Mg": {"number": 0.307, "median_distance_angstrom": 2.049}, "Sn": {"number": 1.733, "median_distance_angstrom": 2.064}}, "Sn": {"O": {"number": 5.891, "median_distance_angstrom": 2.064}}}, "notes_on_the_results": {"remarks": ["HSE06's highest filled and lowest empty levels at Γ, which may be a defect's, lie 2.68, 2.81, 2.94, 2.83 eV apart in the cells. It puts the six levels on each side of the gap 1.15 eV further apart, on average, than r²SCAN does.", "No Tauc gap is given, since the fitted line ends below the cells' lowest transitions.", "The cells' own indices are 2.028, 2.024, 2.024, 2.033, and those cells' mean density is 5.923 g/cm³."]}, "run_times": ["r²SCAN response to a field in our DFT code, 4 runs (97 to 103 atoms): 25 to 42 s each on one H100."]}